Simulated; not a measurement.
{"formula": "Hf6ZrAl", "space_group": "Amm2", "property": "relaxed structure and formation energy", "method": {"name": "r²SCAN", "program": "dft", "known_error": "On alloys and other crystals with few anions or none in our tests, it missed measured formation enthalpies by 0.05 eV per atom and volumes by 1.5% on average. Its competing phases and elements may have used any of our builds. Put on one zero, their energies agreed within 0.13 meV per atom in nine of ten, but about one magnetic run in fifty ended in another state."}, "notes": ["A learned potential took the relaxation's first steps, and DFT finished it. No distortion of lower symmetry was looked for, except any that an order of spins or orbitals brings, so the crystal may be unstable against one.", "The values with spin–orbit coupling rest on a further run, with no atom moved. All the others leave it out.", "The hull is built from a list of measured and predicted phases of these elements, in the same method. Most of those were relaxed by a learned potential and then loosely by DFT, which in a few left the potential's cell as it was.", "In our tests the cohesive energies of 22 transition metals missed by 0.4 eV per atom on average, and a compound carries its elements' errors in proportion.", "The states at the Fermi level are averaged over about 0.1 eV.", "A label such as Hf1 counts that element's sites, in the structure's order.", "The formation energy is relative to hcp Hf, ω-Zr (lower in r²SCAN than its usual form) and fcc Al.", "Our list of phases has no other structure of this formula, so none was compared."], "values": {"formation_energy_eV_per_atom": -0.072, "energy_above_hull_meV_per_atom": 74, "cohesive_energy_eV_per_atom": 6.0, "band_gap_eV": 0.0, "states_at_fermi_level_per_eV_per_atom": 0.9, "unenhanced_sommerfeld_coefficient_mJ_per_K2_per_mol_of_atoms": 2.13, "density_g_per_cm3": 11.47, "volume_Å3_per_atom": 21.52, "magnetic_order": "none", "formation_energy_with_spin_orbit_eV_per_atom": -0.074, "band_gap_with_spin_orbit_eV": 0.0, "states_at_fermi_level_with_spin_orbit_per_eV_per_atom": 0.9, "dimensions_of_bonding": 3, "is_polar": true, "nearest_neighbours_Å": {"Hf–Al": 3.05, "Hf–Hf": 3.08, "Hf–Zr": 3.1}, "neighbours": {"Hf1": "10 Hf at 3.08 to 3.21 Å and 2 Al at 3.10 Å [cuboctahedron]", "Hf2": "10 Hf at 3.10 to 3.21 Å and 2 Zr at 3.14 Å [cuboctahedron]", "Hf3": "2 Al at 3.05 Å, 8 Hf at 3.10 to 3.21 Å and 2 Zr at 3.12 and 3.23 Å [cuboctahedron]", "Hf4": "8 Hf at 3.08 to 3.21 Å, 2 Zr at 3.10 Å and 2 Al at 3.16 and 3.19 Å [cuboctahedron]", "Zr": "10 Hf at 3.10 to 3.23 Å and 2 Al at 3.10 Å [cuboctahedron]", "Al": "10 Hf at 3.05 to 3.19 Å and 2 Zr at 3.10 Å [cuboctahedron]"}, "lowest_mixture_of_other_formulas": [{"formula": "Hf", "share_of_atoms": 0.708}, {"formula": "Zr4Al3", "space_group": "P6/mmm", "share_of_atoms": 0.146, "formation_energy_eV_per_atom": -0.512, "structure_is_from": "the Materials Project"}, {"formula": "Hf2Zr2Al3", "space_group": "P6/mmm", "share_of_atoms": 0.146, "formation_energy_eV_per_atom": -0.49, "structure_is_from": "OQMD"}], "energy_above_that_mixture_meV_per_atom": 74}, "structure": {"cell": {"a": 4.273, "b": 8.918, "c": 9.037}, "sites": [["Hf", "2a", 0, 0, 0], ["Hf", "2b", 0.5, 0, 0.2479], ["Hf", "4d", 0, 0.2441, 0.7501], ["Hf", "4e", 0.5, 0.2482, 0.0013], ["Zr", "2a", 0, 0, 0.5025], ["Al", "2b", 0.5, 0, 0.7518]], "relaxed_in": "r²SCAN", "before_relaxation": {"source": "a calculated one from the Alexandria database", "space_group": "Amm2", "cell": {"a": 4.256, "b": 8.964, "c": 9.056}, "sites": [["Hf", "2a", 0, 0, 0], ["Hf", "2b", 0.5, 0, 0.2491], ["Hf", "4d", 0, 0.2442, 0.752], ["Hf", "4e", 0.5, 0.2479, 0.0029], ["Zr", "2a", 0, 0, 0.5046], ["Al", "2b", 0.5, 0, 0.753]]}}, "notes_on_the_results": {"notes": ["No lower state came from starting with parallel or opposed spins."]}, "run_times": {"relaxation_and_ground_state": ["The learned potential PET-MAD, first guess at the structure, which DFT may not use (8 atoms): 9 s on 4 vCPUs (Intel Xeon).", "r²SCAN single point, 21 runs (8 atoms): from 18 s (180 k-points, light settings) to 1.9 min (180 k-points, spin-polarised, light settings) on 4 vCPUs (Intel Xeon), summing to 21 min.", "r²SCAN relaxation (8 atoms, 216 k-points, 6 steps): 10 s on 16 vCPUs (AMD EPYC).", "r²SCAN single point with band energies (8 atoms, 252 k-points, bands at 231 k-points): 41 s on 16 vCPUs (Intel Xeon).", "r²SCAN single point with density of states (8 atoms, 128 k-points, 1,024-point k-mesh for the density of states): 17 s on 16 vCPUs (Intel Xeon).", "r²SCAN+SOC single point with density of states (8 atoms, 128 k-points, 1,024-point k-mesh for the density of states): 41 s on 16 vCPUs (AMD EPYC).", "Together these used 1.9 vCPU-hours."]}}